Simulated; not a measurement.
{"formula": "Ni2HfAl", "space_group": "Fm-3m", "property": "barrier to an atom's migration", "of": {"atom": "Ni", "mechanism": "interstitial", "path": "the easiest"}, "method": {"name": "r²SCAN in a supercell, on paths from nudged elastic bands in the learned potential PET-MAD", "program": "The DFT code, with UPET 0.3.1 and ASE 3.30 for the paths", "known_error": "For self-interstitials in our tests, plain r²SCAN was within 0.06 eV of the measured barrier in four pure metals, and 0.8 eV above it in platinum."}, "notes": ["The barrier is the least energy, above the lowest form of one isolated interstitial, at which the hops that were found join into an endless path. The energy to make the interstitial, its binding to other defects, and zero-point motion are left out.", "The supercell has 64 atoms and repeats every 10.5 Å, with the crystal's lattice held. The interstitial is neutral, since the crystal is a metal.", "The potential's own figures, the hops' lengths and the size corrections come from structures that the learned potential PET-MAD relaxed and DFT didn't. The potential was trained on r²SCAN.", "Each energy has its own size correction, for the strain between the defect and its periodic copies, which the potential finds in a cell of 256 atoms.", "The search follows a limited number of forms and hops, and can miss a lower path.", "Fixed settings of the search for hops, unless a run says otherwise: BFGS relaxes the defect's forms to 0.015 eV/Å or for 150 steps, whichever comes first. Each hop is first relaxed halfway along, in up to 5 of the roomiest ways past the atoms in between. Only hops that may bear on a barrier, and a few more, get a band, by one of those ways. Another way gets one only if its middle lies below that band's top, so a lower way can be missed. A band starts with 5 to 9 images between its ends, and has springs of 1 eV/Å² and the improved tangent. FIRE moves it to 0.3 eV/Å or for 25 steps, and then, with its top image climbing and looser limits for the others, to 0.04 eV/Å or for 80 steps. A band that passes a resting place is split there. A top image that hasn't settled is then moved on its own, by BFGS. A hop is given up if its ends relax to other places, if over 0.12 eV/Å is left on its top image, or if an atom jumps over 2.2 Å between images. In a larger cell BFGS relaxes each form and saddle to 0.01 eV/Å or for 110 steps, with a saddle kept from moving along its unstable mode, or along its band if none is found. It counts as lost there if its fastest atom's distance to one of its 4 nearest neighbours changes by over 0.3 Å. Any band still running 120 minutes into the search is stopped, and so is any relaxation at 180 minutes.", "Fixed settings of the denser bands in PET-MAD: up to 12 hops that still have no saddle, and may decide the easiest path or the barrier that was asked for, get such bands from two starts, and keep the lower. Those have 7 to 35 images between their ends, whatever number the run has set, and springs of 5 eV/Å². FIRE moves them whole for up to 250 steps, and only then do their top images climb, by BFGS. They are given up 220 minutes into the search, and in this potential the search's other two limits on time are 180 minutes longer than usual.", "Fixed settings of DFT's correction of a hop: it takes up to 10 quasi-Newton steps, which start from the potential's force constants and move no atom over 0.2 Å. They end once the next is predicted to change the energy by under 0.02 eV, or 0.06 after the last that is allowed, and that change is added. A saddle whose first forces reach 0.15 eV/Å (rms) is also tested by a step off it, if any step is left.", "The values leave out spin–orbit coupling.", "The remaining notes are on the crystal's structure and ground state.", "A real form can lie above another if it is made at high pressure or temperature. DFT can also misrank two forms, as r²SCAN puts rutile above anatase, and hcp Co above bcc."], "values": {"barrier_eV": 0.01, "path_crosses_the_crystal": "in the ac plane", "hops_calculated_in_DFT": [{"between": "two like forms of the interstitial", "atoms_move_by_Å": [1.46, 0.98, 0.98], "saddle_above_the_lowest_form_eV": 0.01}, {"between": "two like forms of the interstitial", "atoms_move_by_Å": [1.79, 0.98, 0.98], "saddle_above_the_lowest_form_eV": 0.05}, {"between": "two like forms of the interstitial", "atoms_move_by_Å": [2.13, 0.98, 0.98], "saddle_above_the_lowest_form_eV": 0.05}], "neighbours_of_the_atom_that_moves_farthest": {"at_the_limiting_saddle": "1 Al at 2.11 Å, 2 Ni at 2.17 Å and 2 Hf at 2.23 to 2.55 Å", "nearest_other_atom_there": "Ni at 2.59 Å", "nearest_Al_there_had_they_not_moved": "1.60 Å"}, "size_correction_in_the_barrier_eV": -0.01, "by_the_learned_potential_alone": {"barrier_eV": 0.11, "energies_along_the_limiting_hop_without_size_correction_eV": [0.0, 0.03, 0.09, 0.12, 0.11, 0.04, 0.01], "limiting_hop_bows_by_Å": 0.2}}, "structure": {"cell": {"a": 6.042}, "sites": [["Ni", "8c", 0.25, 0.25, 0.25], ["Hf", "4a", 0, 0, 0], ["Al", "4b", 0.5, 0.5, 0.5]], "relaxed_in": "r²SCAN", "starting_structure": "a calculated one from the Materials Project"}, "ground_state": {"method": "r²SCAN", "program": "dft", "energy_above_hull_meV_per_atom": 17, "magnetic_order": "none"}, "notes_on_the_results": {"notes": ["As the potential relaxes it, without DFT, the interstitial is a pair of Ni atoms 2.08 Å apart, in place of one on a site of Ni.", "On the potential's interstitial and saddle, r²SCAN found forces of 0.08 eV/Å (rms). Relaxing them in r²SCAN moved atoms by up to 0.12 Å. That took 1 step for the interstitial and 1 step for the saddle.", "Of 9 candidate hops, the potential has a finished band for each. With no correction for the cell's size, it has the limiting hop's top at 0.12 eV. The lowest hops that this calculation left to the potential are one in which the interstitial only turns in place, 2 atoms moving by 1.04 and 1.02 Å, with its top at 0.17 eV; one in which the interstitial only turns in place, 2 atoms moving by 1.48 and 1.48 Å, at 0.31 eV.", "Joining hops into one network in all three directions takes 0.12 eV without a size correction, by a calculation that rests partly on structures which only the potential relaxed.", "In the supercell the potential has 0.18 eV for the saddle that limits its own easiest path, and on the same structures, with no atom moved, a second potential, PET-OMat, has 0.22 eV.", "The remaining notes are on the crystal's structure and ground state.", "The crystal lies 17 meV per atom above another structure of this formula, one from Alexandria in space group P6_3/mmc."]}, "run_times": {"this_property": ["The learned potential PET-MAD, relaxations and nudged elastic bands for an interstitial's hops, then single points of the smaller cell in PET-OMat (65 atoms, at least 9 paths, minima and saddles relaxed again with 257 atoms): 19 min on 16 vCPUs (AMD EPYC).", "The learned potential PET-MAD, finite-difference Hessian to precondition DFT's steps, 4 runs (65 atoms): 36 to 73 s each on 4 vCPUs (AMD EPYC), summing to 3.8 min.", "r²SCAN single point, 8 runs (65 atoms, 4×4×4 k-mesh): 55 s to 4.3 min each on 16 vCPUs, summing to 24 min.", "Together these used 12 vCPU-hours."]}}